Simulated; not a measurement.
{"fragment": "Al(iPr-amd)(C2H5)2", "formula": "AlC12H27N2", "abbreviations": {"iPr-amd": "N,N'-diisopropylacetamidinate, C8H17N2"}, "face": "NiAl(100)", "about": "Part of a network of reactions for the thermal atomic layer deposition of NiAl on itself. The slab was cut from the crystal at rev-vdW-DF2's lattice (a = 2.881 Å), and is 8.6 Å thick, with its lowest 57% of atoms held and Al outermost. In rev-vdW-DF2 its surface energy is 26% above that of the lowest face that was tried, (110), at chemical potentials midway between those of the film's equilibria with its two neighbouring solids. In rev-vdW-DF2's tests of this slab with Cl, CO and an adatom, a finer k-mesh than the energies' moved an energy of adsorption by up to 0.02 eV (1.4%), a wider cell (where the site was the same) by 0.007 eV (0.4%), and more held layers by 0.03 eV (1.9%), where the percentages are of those energies' mean size.", "method": "Plane-wave PAW DFT. rev-vdW-DF2 made the structures and vibrations, from starts that learned potentials proposed, and r²SCAN+rVV10, optB88-vdW and RPBE are single points on those structures. optB88-vdW is close kin to rev-vdW-DF2, so their agreement shows little, and RPBE has no dispersion, so it binds large fragments too weakly. A star marks what is adsorbed. Each fragment is alone in its cell on a clean face, where a film that grows is crowded and rough. Energies are electronic, with no zero-point energy unless they say so. The slab is Al72Ni54, with its lowest 72 atoms held, in a cell of 1.49 nm² by 27.5 Å, with a dipole correction. Its k-mesh is 2×2 shifted for structures and 3×3 shifted for energies, which are extrapolated from a Gaussian smearing of 0.2 eV. Each energy had a search for lower electronic states. rev-vdW-DF2's also tested for a magnet, and the other methods have spin only where it found one. Free molecules and solids were relaxed in rev-vdW-DF2 too, in cells and meshes of their own, and each method has one cutoff for them and the slab. Atoms count as bonded within 1.22 times the sum of their covalent radii plus 0.1 Å, and hollows of different stacking aren't told apart. Wavenumbers are with the slab held still, so by the reduced mass the stretch of a bond to one of its atoms is too low, by up to about half where that atom is much the lighter.", "search": "The learned potential PET-MAD relaxed 112 starts, which were made by docking it at random sites. It then tried 96 changes to the lowest. Another learned potential relaxed 144 more starts. DFT relaxed 5 of the proposed structures. Its state came from none of those searches' starts, but from a second search or a saddle's descent.", "known_errors": ["Against 9 binding energies of H, O and small molecules on Ru, Rh and Ir, derived from measurements, the mean absolute error was 0.33 eV (29% of the mean size) in rev-vdW-DF2, 0.49 (43%) in r²SCAN+rVV10, 0.33 (29%) in optB88-vdW and 0.29 (25%) in RPBE. In rev-vdW-DF2, all of them were too strong. RPBE's error is mostly that of NH₃ and two alkanes, which it binds too weakly or not at all. In rev-vdW-DF2, 7 differences between them of over 0.2 eV (0.61 on average) were 25% off, and 100% had the right sign. So rev-vdW-DF2 missed our pass mark (0.2 eV and 25%, with differences under 50% off and 85% right in sign). Trends between faces are barely tested. No measured case had a halogen, a precursor or a large ligand, or was on Mo or a compound.", "In all 26 whole reactions that were checked against tabulated enthalpies (of metal halides, carbonyls and RuO₄), all four methods put the way from the gaseous precursor to the film too far uphill, by a mean 1.6 to 1.9 eV a molecule (47% to 57% of the mean size). Their spread doesn't show this error, and how it's shared among the steps is unknown.", "A random 75 early fragments were searched again, about three times as hard and from another seed. In rev-vdW-DF2 that found a state over 0.1 eV lower (3% of a mean formation energy) in 6 of them, by at most 0.8 eV. The larger ones among them had had about 50 to 65 starts on PET-MAD, where later ones have 112."], "first_starts_that_became_something_else_on_PET-MAD": {"Al(iPr-amd)(C2H5)* + C2H5*": 29, "Al(iPr-amd)* + 2 C2H5*": 1}, "adsorption_energy_eV": {"reaction": "Al(iPr-amd)(C2H5)2(g) → Al(iPr-amd)(C2H5)2*", "rev-vdW-DF2": -2.19, "r²SCAN+rVV10": -2.44, "optB88-vdW": -2.31, "RPBE": 0.55, "range": "2.99 eV, 160% of their mean size (0.25 eV without RPBE)", "signs": "differ, but only by RPBE's"}, "formation_energy_eV": {"reaction": "Al(solid) + 12 CH4(g) + 2 NH3(g) → Al(iPr-amd)(C2H5)2* + 13.5 H2(g)", "rev-vdW-DF2": 6.02, "r²SCAN+rVV10": 6.96, "optB88-vdW": 5.55, "RPBE": 11.11, "range": "5.56 eV, 75% of their mean size (1.41 eV without RPBE)", "signs": "agree"}, "desorption": {"about": "Whole, by detailed balance with an ideal gas, assuming that every collision sticks with no barrier, on 15 sites a nm². It may react sooner. The adsorbate's atoms vibrate harmonically on a rigid slab, with imaginary modes and those under 50 cm⁻¹ raised to that, which understates the entropy of what is loosely bound.", "°C": [200, 300, 400], "rev-vdW-DF2_zero_point_change_on_adsorbing_eV": -0.02, "free_energy_of_adsorption_at_10_Pa_eV": {"rev-vdW-DF2": [-0.44, -0.07, 0.3], "r²SCAN+rVV10": [-0.68, -0.31, 0.06], "optB88-vdW": [-0.55, -0.18, 0.19]}, "log10_rate_constant_per_s": {"rev-vdW-DF2": [-1.0, 3.1, 5.9], "r²SCAN+rVV10": [-3.5, 1.0, 4.1], "optB88-vdW": [-2.2, 2.1, 5.1], "range": [2.5, 2.1, 1.8]}, "unbound_at_this_structure_or_too_weakly_bound_for_a_rate_in": ["RPBE"]}, "in_rev-vdW-DF2": {"bonded": "Al to 3 Al; C to 1 Al (×2); N to 2 Al; N to 1 Al", "bonds_to_the_slab_Å": {"Al1–Al(s)": [2.54, 2.99, 3.1], "C2–Al(s)": [2.08], "C20–Al(s)": [2.16], "N21–Al(s)": [2.02, 2.1], "N32–Al(s)": [2.06]}, "own_bonds_Å": {"C2–C5": 1.53, "Al1–C9": 2.01, "C9–C12": 1.54, "C16–C20": 1.53, "C20–N21": 1.55, "N21–C22": 1.53, "C22–C24": 1.53, "C22–C28": 1.53, "Al1–N32": 2.03, "C20–N32": 1.53, "N32–C33": 1.51, "C33–C35": 1.53, "C33–C39": 1.53}, "bader_charge_e": -2.91, "bader_charges_e": {"Al1": 1.17, "C2": -0.69, "C5": 0.01, "C9": -0.64, "C12": 0.02, "C16": 0.02, "C20": -0.04, "N21": -1.42, "C22": 0.26, "C24": 0.0, "C28": 0.02, "N32": -1.46, "C33": 0.29, "C35": 0.02, "C39": -0.01}, "work_function_eV": {"clean": 4.24, "with_it": 3.44}, "largest_move_of_a_slab_atom_Å": 0.23, "wavenumbers_cm-1": "50 62 71 83 84 95 105 108 117 137 161 168 172 187 191 199 206 216 222 235 244 246 251 266 271 283 295 323 343 363 367 381 391 409 415 452 513 540 561 571 610 615 643 704 748 788 817 862 873 888 897 900 901 924 930 931 937 969 984 1017 1035 1061 1095 1097 1107 1117 1140 1143 1156 1166 1175 1217 1298 1304 1310 1334 1346 1349 1355 1360 1364 1372 1382 1388 1398 1410 1413 1421 1424 1427 1428 1435 1437 1440 1444 1446 1452 1462 1474 2751 2813 2849 2872 2895 2908 2911 2936 2937 2941 2946 2946 2955 2958 2967 2969 2975 2978 2991 2991 3007 3020 3022 3028 3036 3045 3079", "poses_and_their_eV_above_it_on_the_structures_mesh": [["Al to 3 Al; C to 1 Al (×2); N to 2 Al; N to 1 Al", 0.0], ["Al to 1 Al; C to 1 Al; N to 1 Al (×2)", 0.37], ["C to 1 Al; N to 1 Al (×2)", 0.39], ["C to 1 Al (×2); N to 1 Al (×2)", 0.46], ["Al to 2 Al; C to 1 Al; N to 1 Al (×2)", 0.65]], "structure_Å": "Al1 0.00 0.00 2.25; C2 2.41 -1.01 2.23; H3 1.59 -1.23 2.95; H4 2.90 -2.00 2.21; C5 3.33 0.02 2.89; H6 4.32 0.01 2.40; H7 3.50 -0.19 3.96; H8 2.94 1.05 2.82; C9 0.30 0.84 4.06; H10 1.21 0.42 4.52; H11 -0.51 0.62 4.77; C12 0.44 2.37 3.92; H13 -0.47 2.83 3.50; H14 0.64 2.85 4.89; H15 1.26 2.64 3.24; C16 -0.23 -3.47 2.87; H17 0.71 -2.90 2.93; H18 -0.65 -3.50 3.89; H19 0.05 -4.49 2.59; C20 -1.13 -2.87 1.79; N21 -2.39 -3.73 1.50; C22 -3.17 -4.56 2.52; H23 -3.68 -5.27 1.83; C24 -4.35 -3.89 3.23; H25 -4.94 -3.26 2.54; H26 -5.03 -4.68 3.59; H27 -4.07 -3.28 4.10; C28 -2.39 -5.47 3.47; H29 -2.00 -4.96 4.36; H30 -1.56 -5.98 2.96; H31 -3.08 -6.26 3.82; N32 -1.47 -1.38 2.00; C33 -2.57 -1.11 3.01; H34 -3.46 -1.65 2.64; C35 -2.26 -1.59 4.43; H36 -1.30 -1.20 4.78; H37 -3.04 -1.22 5.11; H38 -2.23 -2.68 4.53; C39 -2.95 0.37 3.06; H40 -3.89 0.48 3.61; H41 -3.12 0.79 2.05; H42 -2.19 0.99 3.55; Al(s) -1.81 -0.87 0.04; Al(s) 0.15 1.23 0.04; Al(s) 2.14 -0.84 0.17; Al(s) 0.07 -2.90 0.00; Al(s) -1.84 -4.90 -0.04; Al(s) -3.68 -2.99 0.03"}, "notes_on_the_results": {"doubts": ["It is 0.37 eV higher in rev-vdW-DF2 in the lowest pose found with no bond past the usual limit."]}, "run_times": ["a search for a fragment's poses with the learned potential PET-MAD (168 atoms): 1,967 s on 16 vCPUs (Intel Xeon).", "relaxations with a learned potential, and not DFT (168 atoms): 48 s on one shared H100.", "rev-vdW-DF2 relaxation of a slab, 6 runs (126 to 168 atoms): 69 to 791 s each on 16 vCPUs (AMD EPYC, Intel Xeon).", "rev-vdW-DF2 single point on a slab, with a search for lower electronic states, 3 runs (126 to 168 atoms): 41 to 721 s each on 16 vCPUs (AMD EPYC).", "r²SCAN+rVV10 single point on a slab, with a search for lower electronic states, 2 runs (126 to 168 atoms): 311 to 748 s each on 16 vCPUs (Intel Xeon).", "optB88-vdW single point on a slab, with a search for lower electronic states, 2 runs (126 to 168 atoms): 259 to 302 s each on 16 vCPUs (Intel Xeon).", "RPBE single point on a slab, with a search for lower electronic states, 2 runs (126 to 168 atoms): 87 to 196 s each on 16 vCPUs (Intel Xeon).", "rev-vdW-DF2 force constants of an adsorbate by finite differences in the DFT code, 7 runs (168 atoms): 978 to 3,637 s each on 16 vCPUs (AMD EPYC, Intel Xeon)."]}